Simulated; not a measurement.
{"formula": "RaVN2", "space_group": "Cmce", "property": "refractive index and optical absorption", "method": {"name": "r²SCAN by independent particles, moved to HSE06's gap, without excitons, local fields, phonons or spin–orbit coupling", "program": "dft", "known_error": "In our tests on 54 crystals with direct gaps over 1.2 eV, it missed the refractive index measured below the gap by 3% on average, while Abbe numbers were about a quarter too high, and absorption near the edge was often only half the measured."}, "notes": ["The onsets share the error of HSE06's gap. In our tests on 150 semiconductors to which it gave 1 to 4 eV, HSE06 missed the measured gap by 0.3 eV on average, and was up to about 1 eV too narrow in ionic ones.", "Coordinates of k are in the reciprocal axes of the conventional cell.", "The remaining notes are on the crystal's structure and ground state.", "Nearly all the compounds of Ra from which the hull is built are copies of like elements' compounds, so a missing competing phase is likelier than usual."], "caution": "Some of these results are doubtful; see the notes after them.", "values": {"refractive_index_at_long_wavelengths": 3.11, "electronic_permittivity": 9.65, "refractive_index_at_589_nm": 3.62, "refractive_index_at_589_nm_by_polarisation": {"along a": 2.38, "along b": 3.57, "along c": 4.59}, "birefringence_at_long_wavelengths": 0.693, "birefringence_at_589_nm": 2.212, "abbe_number": null, "onset_of_direct_absorption_at_1_per_μm_eV": 1.35, "onset_above_band_gap_eV": 0.18, "onset_of_direct_absorption_at_10_per_μm_eV": 1.39, "direct_absorption_at_589_nm_per_μm": 18, "efficiency_of_an_ideal_solar_cell_0.5_μm_thick_by_direct_absorption_percent": 28.0}, "structure": {"cell": {"a": 5.883, "b": 12.018, "c": 7.91}, "sites": [["Ra", "8f", 0, 0.1669, 0.0693], ["V", "8f", 0, 0.0516, 0.641], ["N", "8e", 0.25, 0.3933, 0.25], ["N", "8f", 0, 0.1032, 0.4176]], "relaxed_in": "r²SCAN", "starting_structure": "a guess, made by putting other elements into another crystal's structure, with its cell estimated from like compounds, by learned potentials and a fit to DFT's volumes"}, "ground_state": {"method": "r²SCAN", "program": "dft", "energy_above_hull_meV_per_atom": 13, "magnetic_order": "none"}, "notes_on_the_results": {"notes": ["Every transition is moved up by 0.91 eV, which makes the least direct gap 1.28 eV, as in HSE06. The band gap in HSE06 is 1.17 eV, and without phonons nothing is absorbed between the two.", "The transition across r²SCAN's least direct gap, at a point near k = (0.26, 0.01, 0.01), is forbidden or nearly so: its Kane energy 2|p|²/m is under 0.01 eV. The first transition at that point whose mean Kane energy is 1 eV or more lies 2.41 eV higher.", "The polarisations' onsets lie close together: their spread, from where one reaches 1 per μm to where all do, is 0.04 eV.", "Up to 8 eV, the mean ε₂, smoothed by 0.1 eV, has 6 peaks, of which the lowest in energy and the most prominent are 13 at 1.5 eV, 7.1 at 2.2 eV, 8.1 at 4.8 eV and 6.8 at 5.6 eV.", "Light of 589 nm lies above the direct gap, so the index there is the real part of a complex one, which we haven't tested and which can change fast with the wavelength. The mean index doesn't rise from 656 nm to 486, where it is 2.73 and 2.33, so it has no Abbe number.", "Sunlight (AM1.5G) offers 41.5 mA/cm² above the band gap of 1.17 eV, of which a film 500 nm thick on a mirror, with no reflection at its front, absorbs 35.0 by direct transitions. With only the radiative loss of a perfect absorber with that gap, a film's efficiency would be 28.0%. That is as uncertain as the absorption near the edge.", "The shift exceeds the gap that it corrects, so the strength of the absorption near the edge is uncertain.", "The remaining notes are on the crystal's structure and ground state.", "In r²SCAN, a gap as narrow as this crystal's is often half the real one, or less."]}, "run_times": {"this_property": ["HSE06 single point with band energies (16 atoms, 48 k-points, bands at 2 k-points): 27 s on 32 vCPUs (Intel Xeon).", "r²SCAN single point with independent-particle optics, 2 runs (16 atoms, 144 k-points): 38 s (1 k-point for the optics, 60 empty bands) and 8.9 min (97 empty bands, k·p interpolation between the k-points) on 4 vCPUs (AMD EPYC).", "Together these used 53 vCPU-minutes."]}}